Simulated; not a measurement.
{"formula": "C10H14N2O3", "space_group": "P-1", "property": "effective masses", "method": {"name": "r²SCAN+rVV10 without spin–orbit coupling or phonons, as the bare bands' conductivity masses, averaged over each edge's carriers at 300 K", "program": "The DFT code and BoltzTraP2 26.3.1"}, "notes": ["A carrier's mass is the harmonic mean over directions.", "The distance to the next band is the least at one k-point, among the states within 0.1 eV of the edge.", "A density-of-states mass gives the effective density of states at 300 K, and can lie under the conductivity mass where a band isn't parabolic.", "Values are capped at 50 mₑ. A heavier mass is only rough, and the interpolation's noise can make it far too light.", "Coordinates of k are in the reciprocal axes of the conventional cell.", "The remaining notes are on the crystal's structure and ground state.", "In a crystal of molecules, the gap in r²SCAN+rVV10 was typically 35 to 45% narrower than by G₀W₀ in our tests."], "values": {"electron_mass_mₑ": 14, "electron_masses_by_direction_mₑ": {"at 5° from a": 5.9, "at 14° from the normal to the ac plane": 30, "at 14° from c": "over 50"}, "electron_density_of_states_mass_mₑ": 10, "effective_density_of_conduction_states_at_300_K_per_cm3": 8e+20, "conduction_bottom_at": "zone-boundary point k = (0.5, 0.5, 0.5)", "distance_to_the_next_conduction_band_eV": 0.06, "hole_mass_mₑ": 5.4, "hole_masses_by_direction_mₑ": {"at 27° from [110]": 2.5, "at 3° from [1−10]": 7.3, "normal to the ab plane": "over 50"}, "hole_density_of_states_mass_mₑ": 4.9, "effective_density_of_valence_states_at_300_K_per_cm3": 2.7e+20, "valence_top_at": "zone-boundary point k = (0.5, 0.5, 0.5)", "distance_to_the_next_valence_band_eV": 0.08}, "structure": {"cell": {"a": 5.443, "b": 9.537, "c": 9.942, "alpha": 71.8, "beta": 85.56, "gamma": 82.93}, "sites": [["C", "2i", 0.0264, 0.0309, 0.2846], ["C", "2i", 0.0734, 0.7843, 0.9912], ["C", "2i", 0.1165, 0.2472, 0.0845], ["C", "2i", 0.1257, 0.6881, 0.139], ["C", "2i", 0.1589, 0.9957, 0.7921], ["C", "2i", 0.1615, 0.1486, 0.2235], ["C", "2i", 0.2059, 0.9041, 0.9297], ["C", "2i", 0.215, 0.6561, 0.5742], ["C", "2i", 0.3395, 0.6101, 0.7155], ["C", "2i", 0.4309, 0.4969, 0.287], ["H", "2i", 0.0347, 0.3687, 0.8105], ["H", "2i", 0.0627, 0.9567, 0.39], ["H", "2i", 0.0473, 0.7308, 0.5749], ["H", "2i", 0.1787, 0.7537, 0.2021], ["H", "2i", 0.1635, 0.5589, 0.551], ["H", "2i", 0.2125, 0.5561, 0.8016], ["H", "2i", 0.2883, 0.4907, 0.1004], ["H", "2i", 0.2805, 0.4408, 0.3532], ["H", "2i", 0.3065, 0.1696, 0.2813], ["H", "2i", 0.3465, 0.9286, 0.988], ["H", "2i", 0.3391, 0.7123, 0.4878], ["H", "2i", 0.3863, 0.7076, 0.7399], ["H", "2i", 0.4731, 0.585, 0.3272], ["H", "2i", 0.4852, 0.6194, 0.0774], ["O", "2i", 0.2395, 0.3595, 0.0289], ["O", "2i", 0.2628, 0.196, 0.6066], ["O", "2i", 0.4305, 0.1553, 0.8083], ["N", "2i", 0.2917, 0.1215, 0.7323], ["N", "2i", 0.3385, 0.5715, 0.1419]], "relaxed_in": "r²SCAN+rVV10", "starting_structure": "a measured one from the Crystallography Open Database"}, "ground_state": {"method": "r²SCAN+rVV10", "program": "dft", "energy_above_hull_meV_per_atom": 255, "magnetic_order": "none"}, "notes_on_the_results": {"notes": ["Electrons, whose edge lies at the zone-boundary point k = (0.5, 0.5, 0.5): 5.86 mₑ at 5° from a, 29.5 at 14° from the normal to the ac plane and 58 at 14° from c, with a harmonic mean of 13.5. Their density-of-states mass, with all bands and valleys, is 10.1 mₑ. At the edge's own wavevector, the next band lies 0.13 eV higher. Among the states within 0.1 eV of the edge, that vertical distance falls to about 0.06 eV.", "Holes, whose edge lies at the zone-boundary point k = (0.5, 0.5, 0.5): 2.52 mₑ at 27° from [110], 7.26 at 3° from [1−10] and 52 normal to the ab plane, with a harmonic mean of 5.41. Their density-of-states mass, with all bands and valleys, is 4.87 mₑ. At the edge's own wavevector, the next band lies 0.23 eV lower. Among the states within 0.1 eV of the edge, that vertical distance falls to about 0.08 eV."], "on_the_method": {"known_error": "We have no test on crystals of molecules or on bands as narrow as its electrons' and holes', whose masses depend strongly on the functional, and whose real carriers often hop as small polarons."}}, "run_times": {"this_property": ["r²SCAN+rVV10 single point with band energies, 5 runs (58 atoms, 24 k-points): from 7 s (bands at 1 k-point) to 30 s (bands at 320 k-points) on 16 vCPUs (AMD EPYC), summing to 1.8 min.", "BoltzTraP2, band interpolation and Boltzmann transport (58 atoms, 4 bands, 333 irreducible k-points): 3 s on 4 vCPUs (AMD EPYC).", "Together these used 30 vCPU-minutes."]}}